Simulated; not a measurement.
{"formula": "SrCoGa3", "space_group": "P6_3/mmc", "property": "electric field gradients and quadrupole couplings", "method": {"name": "r²SCAN", "program": "dft", "known_error": "In our tests on 74 crystals, none a known magnet or with a U, 83 quadrupole couplings lay typically 10% from the measured ones, but small ones can be far off, and in four salts with nearly degenerate d orbitals Fe's Mössbauer splittings were mostly 1.6 to 3 times too large."}, "notes": ["The gradients are for atoms at rest. Vzz is the tensor's principal value of largest size. A coupling is the size of eQVzz/h, for the isotope's tabulated quadrupole moment Q (Stone, IAEA, INDC(NDS)-0833, 2021). A site's number counts its element's sites in the structure's order.", "The gradients are those of the magnetic state, whose order, uneven filling of the orbitals or slight distortion can give a site a gradient or an asymmetry that the structure's symmetry forbids. Where it makes a site's atoms differ, the largest is given. An NQR line leaves out the hyperfine field of that order, which would split it.", "The remaining notes are on the crystal's structure and ground state.", "r²SCAN puts the magnetic metals Cr, Fe and Co too low in energy beside many of their compounds, so one that has been made can seem unstable, most of all where that element is among its competing phases."], "caution": "Some of these results are doubtful; see the notes after them.", "values": {"sites": {"Sr1": {"Vzz_1e21_V_per_m2": -2.25, "asymmetry": 0.0, "isotope": "87Sr", "quadrupole_coupling_size_MHz": 16.6, "highest_NQR_line_MHz": 2.76}, "Sr2": {"Vzz_1e21_V_per_m2": 3.81, "asymmetry": 0.0, "isotope": "87Sr", "quadrupole_coupling_size_MHz": 28.1, "highest_NQR_line_MHz": 4.69}, "Co": {"Vzz_1e21_V_per_m2": 1.68, "asymmetry": 0.0, "isotope": "59Co", "quadrupole_coupling_size_MHz": 17.1, "highest_NQR_line_MHz": 3.66}, "Ga1": {"Vzz_1e21_V_per_m2": -18.3, "asymmetry": 0.01, "Vzz_axis": "towards a neighbouring Co", "isotope": "69Ga", "quadrupole_coupling_size_MHz": 75.6, "highest_NQR_line_MHz": 37.8}, "Ga2": {"Vzz_1e21_V_per_m2": -4.65, "asymmetry": 0.61, "Vzz_axis": "at right angles to c", "isotope": "69Ga", "quadrupole_coupling_size_MHz": 19.2, "highest_NQR_line_MHz": 10.2}}}, "structure": {"cell": {"a": 6.45, "c": 10.614}, "sites": [["Sr", "2a", 0, 0, 0], ["Sr", "2c", "1/3", "2/3", 0.25], ["Co", "4f", "1/3", "2/3", 0.6209], ["Ga", "6g", 0.5, 0, 0], ["Ga", "6h", 0.8477, 0.6954, 0.25]], "relaxed_in": "r²SCAN", "starting_structure": "a calculated one from the Alexandria database"}, "ground_state": {"method": "r²SCAN", "program": "dft", "energy_above_hull_meV_per_atom": 96, "magnetic_order": "ferromagnetic", "kind_of_order_is_decided_in_this_method": false}, "notes_on_the_results": {"notes": ["By Löwdin's projections, Ga1's p orbital along the axis of Vzz holds 0.83 electrons, and the two across it 0.58 each on average; Ga2's p orbital along the axis of Vzz holds 0.74 electrons, and the two across it 0.68 each on average. These counts move charge from anions to cations, so they compare only between sites with like neighbours, and to about 0.03 electron. In our tests such counts followed large changes of a gradient, but not always those of about 10%.", "At Sr1, Sr2 and Co, a coarser mesh of k-points may change the gradient by up to a quarter, or by 0.04 × 10²¹ V/m² where it is small.", "The remaining notes are on the crystal's structure and ground state.", "The magnetic order is undecided, since the lowest states are too close to rank with confidence. DFT often gives a metal weak moments that the real one lacks, so this one's may not be real."]}, "run_times": {"this_property": ["r²SCAN single point with electric field gradients, 2 runs (20 atoms, spin-polarised): 2.4 min (320 k-points) and 2.5 min (600 k-points) on 16 vCPUs (Intel Xeon).", "r²SCAN single point (20 atoms, 320 k-points, spin-polarised): 90 s on 16 vCPUs (Intel Xeon).", "Together these used 1.7 vCPU-hours."]}}